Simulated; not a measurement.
{"formula": "Ba3RhIn3", "space_group": "C2/m", "property": "plasma frequency and Fermi velocity", "method": {"name": "r²SCAN", "program": "The DFT code and BoltzTraP2 26.3.1", "known_error": "In our tests on 28 metals, its plasma frequencies missed the measured ones by 13% in the median and were mostly too high, most of all in the magnets Fe and FeSn, at 1.7 and 2.6 times the measured."}, "notes": ["BoltzTraP2 interpolated the bands from 908 irreducible k-points. The sums over the Fermi surface are at 300 K, without spin–orbit coupling. The plasma frequency is Drude's, unscreened. All electrons are taken to have one mean free path λ, which isn't calculated. Correlations that make electrons heavier are left out."], "values": {"plasma_frequency_eV": 2.52, "rms_fermi_velocity_1e5_m_per_s": 3.89, "resistivity_times_mean_free_path_1e-16_ohm_m2": 31.5, "lowest_plasma_frequency_eV": 1.44, "highest_plasma_frequency_eV": 3.74, "resistivity_times_mean_free_path_along_best_axis_1e-16_ohm_m2": 15.0, "resistivity_times_mean_free_path_along_worst_axis_1e-16_ohm_m2": 81.6}, "structure": {"cell": {"a": 13.346, "b": 4.378, "c": 17.367, "beta": 107.29}, "sites": [["Ba", "4i", 0.0181, 0, 0.3941], ["Ba", "4i", 0.1175, 0, 0.9189], ["Ba", "4i", 0.2421, 0, 0.2496], ["Rh", "4i", 0.2967, 0, 0.6204], ["In", "4i", 0.3071, 0, 0.4616], ["In", "4i", 0.401, 0, 0.9204], ["In", "4i", 0.4682, 0, 0.761]], "relaxed_in": "r²SCAN", "starting_structure": "a calculated one from the Alexandria database"}, "ground_state": {"method": "r²SCAN", "program": "dft", "energy_above_hull_meV_per_atom": 34, "magnetic_order": "none"}, "notes_on_the_results": {"notes": ["The plasma frequency is 3.74 eV along b, 1.74 at 20° from the normal to the ab plane and 1.44 at 20° from a, with a root mean square of 2.52. On their own k-mesh, these sums have 0.56 states per eV and atom at the Fermi level.", "The resistivity times λ is 15.0 × 10⁻¹⁶ Ω m² along b, 61.1 at 19° from the normal to the ab plane and 81.6 at 19° from a, with a harmonic mean of 31.5."]}, "run_times": {"this_property": ["r²SCAN single point with band energies, 7 runs (14 atoms, 108 k-points): from 17 s (bands at 60 k-points) to 1.7 min (bands at 908 k-points) on 16 vCPUs (AMD EPYC), summing to 6.0 min.", "BoltzTraP2, band interpolation and Boltzmann transport, 4 runs (14 atoms, 10 bands): from 2 s (124 irreducible k-points) to 5 s (908 irreducible k-points) on 4 vCPUs (AMD EPYC), summing to 14 s.", "Together these used 97 vCPU-minutes."]}}